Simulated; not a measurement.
{"formula": "SrCa5S6", "space_group": "C2/m", "property": "point defect", "of": {"defect": "La on Sr's site"}, "method": {"name": "HSE06 supercell at one k-point, with the atoms held where r²SCAN left them after a search in PBEsol, and corrected for its size", "program": "VASP 6.6.1, with our DFT code for the band gap and the permittivities, and pydefect 0.10.1 for the correction"}, "notes": ["Only the nearest neighbours are listed, so longer bonds may be left out.", "The remaining notes are on the crystal's structure and ground state.", "The gap in r²SCAN is typically 20 to 30% too narrow, by our tests."], "caution": "Some of these results are doubtful; see the notes after them.", "structure": {"cell": {"a": 7.053, "b": 12.215, "c": 7.05, "beta": 109.49}, "sites": [["Sr", "2a", 0, 0, 0], ["Ca", "2d", 0, 0.5, 0.5], ["Ca", "4g", 0, 0.3331, 0], ["Ca", "4h", 0, 0.1664, 0.5], ["S", "4i", 0.2561, 0, 0.7447], ["S", "8j", 0.2446, 0.3294, 0.746]], "relaxed_in": "r²SCAN", "starting_structure": "a calculated one from the Alexandria database"}, "values": {"host_band_gap_eV": 3.42, "stable_charges": [1, 0], "further_charges_may_be_stable": true, "transition_levels": [{"charges": "+1/0", "above_valence_band_eV": 3.38, "below_conduction_band_eV": 0.05, "kind": "shallow donor"}]}, "ground_state": {"method": "r²SCAN", "program": "our DFT code", "energy_above_hull_meV_per_atom": 10, "magnetic_order": "none"}, "notes_on_the_results": {"notes": ["Charges from +1 to −3 were calculated, in a supercell of 48 atoms whose images lie 10.8 Å apart. There, at one mean-value k-point, away from Γ, VASP relaxed 18 defect structures with PBEsol, and then, with r²SCAN, the best at each charge that the defect held. A relaxation stops, often at its first step in the second functional, once it is predicted to gain under 4 meV more in the first or 8 meV in the second, and that gain is counted. One that runs out of steps may have up to 50 meV left. The size correction (after Kumagai and Oba) uses a static permittivity of 11.0.", "VASP then ran HSE06 on three of the defect's structures and on the perfect cell, with the atoms held. Those are the states that were stable in r²SCAN or might become so, with any other spin that lay lowest in PBEsol but that neither of the two could hold, and the hybrid hasn't tested any other charge. The valence-band top is the perfect cell's highest level, moved by r²SCAN's step from its k-point to the true top, and the gap of 3.4 eV is HSE06's by our DFT code.", "As the Fermi level rises through the gap, the defect's charge goes from +1 to 0. (+1/0) is shallow: no deeper state of its electron was found, and a hydrogen-like model with a calculated band mass of 0.43 free-electron masses binds it by roughly 0.048 eV. No negative state was found to be stable in the gap (though the crossing (+1/−1) lies only 0.13 eV inside the conduction band).", "Counting from the valence-band top, the study from r²SCAN's energies, in the same gap, has (+1/0) shallow, about 0.048 eV from the conduction-band bottom by a hydrogen-like model.", "At a charge of +1, it has 6 S at 2.88 Å, where Sr had 6 S at 2.94 Å.", "Where La has a partly filled d or f shell, its levels are less sure, since its structures and spins come from semilocal functionals, and a hybrid too can misplace such a shell. At a charge of −1 the extra electrons spread widely from each of the search's usual starting structures that settled in PBEsol, whose conduction band lies too low. So three distorted starting structures were relaxed again at a k-point where that band lies 0.42 eV higher. None gave a settled structure with those electrons localised in the gap. A DX centre isn't ruled out.", "A shallow level's depth isn't the hybrid's own, since the model takes its mass and permittivity from the study in r²SCAN. HSE06 often makes so wide a gap too narrow, by a few tenths of an eV or, in the widest, by over 2 eV, so levels may lie further from one edge or both than is given, and one just inside the true gap may be missed."], "on_the_method": {"known_error": "Twenty donors' levels were 0.13 eV from measured ones on average, but the eight deeper than 0.1 eV were 0.3 off and the worst 1.2."}}, "run_times": {"this_property": ["Our DFT code, r²SCAN single point (12 atoms, 36 k-points): 7 s on 4 vCPUs (AMD EPYC).", "Our DFT code, HSE06 single point with band energies (12 atoms, 36 k-points, bands at 1 k-point): 30 s on 16 vCPUs (AMD EPYC).", "Our DFT code, r²SCAN single point with band energies (12 atoms, 4×4×4 k-mesh, bands at 4 k-points): 8 s on 4 vCPUs (AMD EPYC).", "Our DFT code, r²SCAN DFPT Γ-point phonons, permittivity and Born charges with their ground state (12 atoms, 36 k-points, further k-points of its own for the field's response): 26 s on 16 vCPUs (AMD EPYC).", "pydefect, finite-size charge corrections, 25 runs: 2 to 4 s each on 4 vCPUs, summing to 70 s.", "Its runs, timed or not, include those on the perfect crystal, and the semilocal search for the defect's structures."]}}